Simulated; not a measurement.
{"formula": "Ba4MgZn", "space_group": "P4/mmm", "property": "orbital make-up of the electronic states", "method": {"name": "r²SCAN, with Löwdin's projections of the states", "program": "our DFT code", "known_error": "In our tests on 61 crystals, our DFT code and VASP agreed within 0.05 eV on a centre and 1 point on a share nine times in ten, but another choice of orbitals often changes a share by 10 to 60% of itself, and typically moves a centre by 0.1 eV, or by 0.3 for an early metal's d and 0.7 for a metal's p."}, "notes": ["Our DFT code projects the states on free atoms' orbitals, made orthogonal by Löwdin's method, and our own script averages over energy, so counts and shares are approximate.", "A shell's centre is the mean energy of the middle 80% of its filled states, over all its element's atoms, and its marks are the means around their 10% and 90% points. Its count includes its share of the bonds, so a formally empty shell has one too.", "In our tests against measurement (in arXiv:1505.05245 and arXiv:2007.11150), r²SCAN put the d states of Zn and Cd 1.6 to 3.2 eV too high.", "Energies are from the Fermi level, and states are counted down to −17 eV. A shell may have gaps between its marks, so its centre is a mean and needn't be a level. Weight in a distant band can pull a mark far out, and the centre too.", "Densities of states are of both spins, and are converged to about 5%, except beside narrow peaks and in dips. Those at the Fermi level are averaged over about 0.1 eV, so beside a steep edge they take in its tail.", "The rest of the states lies in shells that aren't named, such as most elements' outer s, or in no orbital, as between the atoms. Most metals' empty p shells aren't projected on, so their neighbours' counts and shares take in part of that weight.", "The empty d shell of Ba is projected on for the shares, and not for the counts.", "The d shell of Ba is wide enough to take in part of the neighbours' states, so its weight at the Fermi level can be too high.", "These states are calculated without spin–orbit coupling, which would split Ba 5p."], "caution": "The crystal's structure or ground state is in some doubt; see the notes after the results.", "values": {"filled_shells": {"Ba 5p": {"electrons_per_atom": 6.0, "centre_eV": -14.47, "lower_mark_eV": -14.7, "upper_mark_eV": -14.2}, "Zn 3d": {"electrons_per_atom": 10.0, "centre_eV": -7.1, "lower_mark_eV": -7.1, "upper_mark_eV": -7.1}}, "states_at_the_fermi_level_per_eV_per_atom": 0.95, "mean_states_per_eV_per_atom_in_ranges_from_the_fermi_level": {"−1.5 to 0 eV": 0.85, "−0.3 to 0 eV": 1.15, "0 to 0.3 eV": 0.88, "0 to 1.5 eV": 1.25}, "shares_at_the_fermi_level_percent": {"Ba 5d": 71, "the rest": 29}, "states_at_the_fermi_level_per_eV_per_atom_of_its_element": {"Ba 5d": 1.0, "Zn 3d": 0.007}}, "structure": {"cell": {"a": 4.233, "c": 15.773}, "sites": [["Ba", "2g", 0, 0, 0.3799], ["Ba", "2h", 0.5, 0.5, 0.1409], ["Mg", "1a", 0, 0, 0], ["Zn", "1d", 0.5, 0.5, 0.5]], "relaxed_in": "r²SCAN", "starting_structure": "a calculated one from the Open Quantum Materials Database"}, "ground_state": {"method": "r²SCAN", "program": "our DFT code", "energy_above_hull_meV_per_atom": 9, "magnetic_order": "ferrimagnetic"}, "notes_on_the_results": {"notes": ["Within 1.5 eV of the Fermi level the density of states, per eV and atom and averaged over about 0.1 eV, is highest (1.72) at +1.35 eV. Within 1.5 eV of the Fermi level it is lowest (0.16) at the lower end of that range.", "The remaining notes are on the crystal's structure and ground state.", "DFT often gives a metal weak moments that the real one lacks, so this one's may not be real."]}, "run_times": {"this_property": ["Our DFT code, r²SCAN single point with density of states, 8 runs (6 atoms, 1,280-point k-mesh for the density of states, spin-polarised): from 37 s (243 k-points) to 1.9 min (676 k-points) on 16 vCPUs (AMD EPYC), summing to 9.0 min.", "Of these, the runs added for the analysis of the shells (methods run: r²SCAN) used 72 vCPU-minutes.", "Of these, the runs added for the analysis of the Fermi level (methods run: r²SCAN) used 72 vCPU-minutes.", "A calculation may also rest on runs that weren't added for it."]}}